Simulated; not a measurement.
{"formula": "Ca2Pd7P4", "space_group": "Pmn2_1", "property": "relaxed structure and formation energy", "method": {"name": "r²SCAN", "program": "dft", "known_error": "On compounds other than oxides and halides in our tests, it missed measured formation enthalpies by 0.06 eV per atom and volumes by 1.6% on average. Its competing phases and elements may have used any of our builds. Put on one zero, their energies agreed within 0.13 meV per atom in nine of ten, but about one magnetic run in fifty ended in another state."}, "notes": ["A learned potential took the relaxation's first steps, and DFT finished it. No distortion of lower symmetry was looked for, except any that an order of spins or orbitals brings, so the crystal may be unstable against one.", "The hull is built from a list of measured and predicted phases of these elements, in the same method. Most of those were relaxed by a learned potential and then loosely by DFT, which in a few left the potential's cell as it was.", "In our tests the cohesive energies of 22 transition metals missed by 0.4 eV per atom on average, and a compound carries its elements' errors in proportion.", "The states at the Fermi level are averaged over about 0.1 eV.", "A label such as Ca1 counts that element's sites, in the structure's order.", "The formation energy is relative to fcc Ca, fcc Pd (ferromagnetic in r²SCAN, unlike the real metal; the moments lower that metal by about 10 meV per Pd atom) and black P (measured enthalpies usually start from red P or else from white P, which lies higher).", "Our list of phases has no other structure of this formula, so none was compared."], "values": {"formation_energy_eV_per_atom": -0.818, "energy_above_hull_meV_per_atom": 24, "cohesive_energy_eV_per_atom": 4.39, "band_gap_eV": 0.0, "states_at_fermi_level_per_eV_per_atom": 0.47, "unenhanced_sommerfeld_coefficient_mJ_per_K2_per_mol_of_atoms": 1.11, "density_g_per_cm3": 7.31, "volume_Å3_per_atom": 16.57, "magnetic_order": "none", "dimensions_of_bonding": 3, "is_polar": true, "nearest_neighbours_Å": {"Pd–P": 2.28, "Ca–P": 2.97}, "neighbours": {"Ca1": "6 P (2 at 2.97, 2 at 3.04 and 2 at 3.08 Å) and 4 Pd (2 at 3.07 and 2 at 3.13 Å) [CaP₆ trigonal prism]", "Ca2": "5 P (1 at 3.09, 2 at 3.12 and 2 at 3.27 Å) and 10 Pd at 3.12 to 3.47 Å", "Pd1": "4 P (1 at 2.35, 1 at 2.38 and 2 at 2.69 Å, the nearest two 118° apart) and 5 Pd (2 at 2.76, 1 at 2.81 and 2 at 2.84 Å)", "Pd2": "4 P (1 at 2.32, 1 at 2.40 and 2 at 2.70 Å, the nearest two 110° apart) and 4 Pd (2 at 2.76 and 2 at 2.82 Å)", "Pd3 and Pd4": "3 P at 2.28 to 2.47 Å and 5 Pd at 2.75 to 2.88 Å", "Pd5": "4 P (1 at 2.37, 1 at 2.39 and 2 at 2.69 Å, the nearest two 112° apart) and 3 Pd (1 at 2.75 and 2 at 2.87 Å) [PdP₄, with angles of 95, 103, 112 and 120°]", "Pd6": "4 P (1 at 2.35, 1 at 2.42 and 2 at 2.66 Å) and 5 Pd (1 at 2.78, 2 at 2.82 and 2 at 2.88 Å) [PdP₄ tetrahedron, uneven bonds, angles 97 to 126°]", "Pd7": "3 P (1 at 2.31 and 2 at 2.47 Å) and 7 Pd at 2.78 to 2.85 Å", "P1 and P4": "7 Pd at 2.31 to 2.69 Å and 2 Ca at 2.97 to 3.08 Å", "P2": "6 Pd at 2.28 to 2.69 Å and 3 Ca (1 at 3.09 and 2 at 3.27 Å)", "P3": "5 Pd (3 at 2.35 to 2.38 and 2 at 2.70 Å) and 4 Ca (2 at 3.04 and 2 at 3.12 Å)"}, "shortest_distances_of_other_pairs_Å": {"Ca–Ca": 3.98}, "lowest_mixture_of_other_formulas": [{"formula": "CaPd4P2", "space_group": "Pnma", "share_of_atoms": 0.769, "formation_energy_eV_per_atom": -0.822, "structure_is_by_analogy": true}, {"formula": "Ca2Pd4P3", "space_group": "I-4m2", "share_of_atoms": 0.198, "formation_energy_eV_per_atom": -0.978, "structure_is_by_analogy": true}, {"formula": "PdP2", "space_group": "C2/c", "share_of_atoms": 0.033, "formation_energy_eV_per_atom": -0.497, "structure_is_from": "the Materials Project"}], "energy_above_that_mixture_meV_per_atom": 24}, "structure": {"cell": {"a": 3.979, "b": 9.805, "c": 11.045}, "sites": [["Ca", "2a", 0, 0.0647, 0], ["Ca", "2a", 0, 0.4353, 0.2066], ["Pd", "2a", 0, 0.0489, 0.6862], ["Pd", "2a", 0, 0.087, 0.3098], ["Pd", "2a", 0, 0.3058, 0.7984], ["Pd", "2a", 0, 0.4112, 0.5197], ["Pd", "2a", 0, 0.6894, 0.4861], ["Pd", "2a", 0, 0.7225, 0.8731], ["Pd", "2a", 0, 0.7568, 0.1225], ["P", "2a", 0, 0.1747, 0.5047], ["P", "2a", 0, 0.4844, 0.9307], ["P", "2a", 0, 0.807, 0.6741], ["P", "2a", 0, 0.8422, 0.3178]], "relaxed_in": "r²SCAN", "before_relaxation": {"source": "a guess, made by putting other elements into another crystal's structure, and relaxing or resizing it with learned potentials", "space_group": "Pmn2_1", "cell": {"a": 3.972, "b": 9.822, "c": 11.072}, "sites": [["Ca", "2a", 0, 0.0587, 0], ["Ca", "2a", 0, 0.4375, 0.2072], ["Pd", "2a", 0, 0.0525, 0.6899], ["Pd", "2a", 0, 0.0958, 0.3071], ["Pd", "2a", 0, 0.3034, 0.8005], ["Pd", "2a", 0, 0.4181, 0.5215], ["Pd", "2a", 0, 0.6931, 0.4864], ["Pd", "2a", 0, 0.715, 0.8743], ["Pd", "2a", 0, 0.7543, 0.1209], ["P", "2a", 0, 0.1807, 0.5057], ["P", "2a", 0, 0.4797, 0.936], ["P", "2a", 0, 0.8083, 0.6769], ["P", "2a", 0, 0.8467, 0.3162]]}}, "notes_on_the_results": {"notes": ["Through its 6 P, Ca1 shares faces with 2 Ca, edges with 1 Ca and 11 Pd, and corners with 2 Ca (Ca–P–Ca 144°) and 16 Pd. Through its 5 P, Ca2 shares edges with 3 Ca and 7 Pd, and corners with 6 Ca (Ca–P–Ca 142 to 144°) and 14 Pd. Through its 3 to 4 P, each Pd shares edges with 1 to 5 Ca and 3 to 5 Pd, and corners with 2 to 6 Ca and 10 to 14 Pd (Pd–P–Pd 72 to 142°).", "The relaxed crystal is itself among the listed phases, one built by analogy with a form of Ca₂Ni₇P₄.", "No lower state came from starting with parallel or opposed spins."]}, "run_times": {"relaxation_and_ground_state": ["The learned potential PET-MAD, first guess at the structure, which DFT may not use (26 atoms): 10 s on 4 vCPUs (AMD EPYC).", "r²SCAN single point (26 atoms, 20 k-points, spin-polarised): 2.0 min on 4 vCPUs (Intel Xeon).", "r²SCAN single point, 16 runs: from 23 s (26 atoms, 84 k-points, light settings) to 90 s (26 atoms, 84 k-points, spin-polarised, light settings) on 16 vCPUs (Intel Xeon), summing to 14 min.", "r²SCAN relaxation (26 atoms, 96 k-points, 6 steps): 1.7 min on 16 vCPUs (Intel Xeon).", "r²SCAN single point with band energies (26 atoms, 108 k-points, bands at 117 k-points): 86 s on 16 vCPUs (Intel Xeon).", "Together these used 4.8 vCPU-hours."]}}